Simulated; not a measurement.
{"material": "amorphous SiO₂/largely crystalline HfO₂ with an oxide layer of 50% Ta and 50% Y, at 3.6×10¹⁴ cations/cm²", "family": "thinner and thicker dipole layers between amorphous silica and largely crystalline hafnia", "design": {"dopant": "Y", "codopant": "Ta", "share": 50, "cations": 4}, "added_cations_1e14_per_cm2": {"Ta": 1.81, "Y": 1.81}, "method": "Learned potentials made this structure. NEP89 quenched the two films, and PET-MAD relaxed them, and then, with every mass set to 25 u, melted the middle of the stack at 5000 K, held it at 3200 K for 4.5 ps, cooled it to 1400 K in 9 ps and then to 100 K, and relaxed it. r²SCAN at 500 eV (PAW, Γ point, dipole correction) then relaxed it for up to 12 steps, towards 0.12 eV/Å. Atoms tagged 0 stayed where the potentials put them, and those tagged 2 moved as one body. The undoped stacks' and crystalline oxides' values were calculated beforehand in the DFT code, with the same PAW files. A threshold shift is the vacuum step of a blank, which is the same stack with a layer of HfO₂, less this stack's. The blank's layer has as many cations as this one. What HSE06 adds to the blank is taken from a blank with eight. No cell was tested for whether bonds still join the silica to the hafnia.", "check_against_measurements": "At this dose the method failed its check. With La, Al and Y, mean shifts from the blank were 0.165 V off, where predicting no shift gives 0.166, though the three came out in the measured order. From the stack with no layer, which wasn't the check's zero, they were 0.05 V off. The measured values were interpolated or scaled from other doses, and the other elements and quantities are unchecked at this one. Measured with Ta alone, in other stacks: about +0.1 V from a cap of unknown dose (Sato et al., VLSI Symposium 2008). Measured with Y alone, in other stacks: −0.14 V for 0.1 nm of its oxide, and −0.22 V for 0.7 nm (Zheng et al., IEEE Transactions on Electron Devices, 2022).", "limits": "There is no silicon channel, gate metal or fixed charge, and the layer was put at the interface by hand. The potentials have no explicit long-range electrostatics. PET-MAD's energies favour large dipoles more than r²SCAN's do, so it probably exaggerates differences between layers. The slab's free faces can set its gap. The melt's height is fixed by an assumed volume for each oxide, which the added thickness mostly repeats.", "note": "This is one small glass. Its step scatters from glass to glass by 0.6 to 1.2 V, depending on the layer, so only the mean of many is a prediction. A state's shares are as the DFT code divides it among the atoms, and another division would give other shares.", "zero_of_the_shifts": "The blank only adds HfO₂ to HfO₂, which should shift nothing, yet its vacuum step lies 0.21 ± 0.05 V from that of the stack with no layer, for an unknown cause. So the zero of these shifts is unsure by about that much, and those from the blank were mostly more negative than the measured ones. This layer's mean shift is negative from the blank and positive from the stack with no layer, so the calculation doesn't show which way it moves a threshold.", "threshold_shift_of_all_cells_V": {"mean": -0.13, "standard_error": 0.082, "cells": 127, "mean_from_the_stack_with_no_layer": 0.084}, "r2SCAN": {"vacuum_step_hafnia_less_silica_eV": -1.999, "slab_gap_eV": 3.855, "highest_filled_state_shares": {"Si": 0.03, "O": 0.95, "Hf": 0.02, "Ta": 0.01, "Y": 0.0}, "lowest_empty_state_shares": {"Si": 0.0, "O": 0.39, "Hf": 0.6, "Ta": 0.01, "Y": 0.0}, "threshold_shift_V": 0.739, "largest_force_left_eV_per_angstrom": 0.101, "dopants": {"Ta": {"effective_coordination_number": 5.79, "oxygen_bond_angstrom": 1.974, "share_of_its_oxygens_on_Si": 0.25, "share_of_its_oxygens_on_Hf": 0.67}, "Y": {"effective_coordination_number": 5.49, "oxygen_bond_angstrom": 2.308, "share_of_its_oxygens_on_Si": 0.55, "share_of_its_oxygens_on_Hf": 0.55}}, "Si_O_Si_bridges": 43, "oxygens_on_one_Si": 10, "O_O_bonds": 0}, "structure_from_the_learned_potentials": {"cell_angstrom": [10.5, 10.5, 28.0], "elements": "Si O Si O O O O O O Si O O O O Si Si O Si O Si O O O O Si O Si Si O O Si O O Si Si Si O O O Si O Si O O O Si Si Si Si O O O O O O O O O O O Si Si O O Si O O Si O O O O O O O Hf Hf O O Hf O O O Hf O O Hf O Hf O O Hf O Hf O O Hf Hf O O Hf O O Hf O O O O Hf Hf Hf O O O O O Hf O Hf O O O O O O O O Hf Hf O O O Hf Hf Hf O O O O O O Hf Hf O O O O O O O Ta O O Y Ta Y", "tags": "000101000011010100011110011110011111011001010010000110010001110111100011112121111121212121212111112212112121222211122122222112111221221212221222111111111111", "positions_angstrom": [[9.522, 5.212, 6.428], [1.116, 10.161, 7.638], [8.882, 2.516, 6.421], [2.476, 9.528, 11.789], [2.77, 6.05, 5.596], [8.224, 2.907, 12.532], [8.828, 3.955, 5.644], [6.67, 3.954, 8.994], [2.35, 8.626, 5.713], [1.227, 9.735, 6.049], [8.444, 6.337, 19.064], [8.853, 5.406, 12.453], [7.623, 1.512, 6.154], [4.687, 8.135, 10.211], [9.323, 7.994, 6.368], [3.35, 4.394, 9.173], [2.025, 3.406, 5.333], [4.542, 7.228, 8.879], [2.175, 1.933, 7.384], [3.044, 0.389, 11.105], [8.335, 1.052, 10.681], [0.689, 1.813, 9.496], [2.03, 1.639, 11.653], [5.944, 7.46, 8.06], [6.15, 8.318, 6.68], [5.52, 8.98, 12.628], [10.478, 3.044, 15.627], [10.034, 7.992, 9.538], [2.858, 0.368, 9.492], [8.635, 5.38, 7.796], [1.447, 2.0, 5.926], [6.962, 9.373, 10.374], [6.181, 2.41, 10.932], [8.354, 6.87, 11.869], [9.189, 4.002, 11.771], [1.232, 2.764, 10.722], [1.71, 0.561, 5.206], [4.234, 3.075, 9.417], [6.762, 6.97, 11.485], [3.375, 7.465, 6.164], [9.518, 6.581, 5.585], [7.36, 1.735, 11.764], [7.717, 8.217, 6.26], [4.186, 5.742, 9.498], [3.365, 7.484, 7.789], [2.111, 4.739, 6.309], [1.132, 8.596, 11.956], [8.258, 4.146, 8.771], [6.875, 0.624, 7.32], [3.033, 4.495, 7.605], [9.944, 7.774, 7.874], [6.856, 0.874, 13.026], [0.185, 3.386, 11.779], [5.924, 9.937, 6.772], [8.842, 2.826, 8.019], [9.612, 9.511, 9.865], [4.935, 7.755, 5.709], [0.576, 4.932, 6.808], [10.242, 9.147, 5.679], [0.921, 7.969, 10.425], [8.193, 10.218, 9.781], [5.775, 2.692, 9.407], [5.98, 1.523, 8.312], [9.048, 7.013, 10.368], [5.962, 8.375, 11.221], [8.918, 4.18, 10.205], [9.728, 7.003, 16.718], [1.67, 0.915, 8.536], [10.326, 1.927, 6.049], [8.086, 10.448, 8.165], [2.056, 4.034, 10.11], [1.084, 7.537, 13.149], [4.497, 0.625, 11.656], [5.007, 3.802, 19.076], [1.455, 4.676, 22.79], [1.746, 4.973, 17.331], [8.46, 6.121, 21.26], [3.2, 0.726, 13.9], [3.284, 6.38, 17.128], [10.147, 7.818, 18.533], [0.016, 2.047, 14.349], [8.419, 10.398, 15.688], [6.703, 2.285, 20.784], [10.308, 2.799, 18.761], [1.448, 2.232, 22.727], [10.283, 4.603, 17.792], [3.204, 3.528, 22.366], [1.126, 9.966, 15.382], [6.705, 3.535, 22.37], [3.511, 9.304, 17.577], [4.958, 9.926, 22.786], [3.318, 2.433, 18.634], [10.202, 7.528, 20.769], [1.269, 0.611, 13.759], [6.85, 1.26, 17.135], [1.408, 6.403, 18.988], [6.649, 2.563, 18.68], [1.594, 10.398, 17.384], [6.708, 10.255, 20.973], [8.461, 9.933, 22.784], [3.062, 7.688, 18.651], [3.208, 4.999, 20.974], [1.411, 8.857, 18.761], [6.814, 7.608, 18.669], [10.204, 10.254, 20.963], [3.185, 1.209, 17.011], [3.203, 2.278, 20.778], [8.404, 8.845, 18.979], [4.958, 0.87, 21.264], [10.208, 8.782, 22.352], [1.456, 0.866, 21.252], [10.196, 2.282, 20.772], [3.465, 3.861, 17.094], [8.688, 7.884, 13.05], [6.43, 9.314, 17.607], [8.456, 2.24, 22.736], [4.958, 6.117, 21.263], [1.691, 3.666, 18.919], [3.209, 8.78, 22.356], [6.718, 7.533, 20.778], [3.211, 7.526, 20.774], [3.21, 10.251, 20.966], [4.952, 4.678, 22.794], [1.472, 1.146, 19.083], [8.523, 1.121, 19.032], [1.457, 7.485, 22.722], [8.925, 3.632, 15.718], [8.389, 5.063, 17.274], [4.998, 5.114, 17.551], [8.467, 7.489, 22.735], [6.707, 5.006, 20.981], [4.986, 1.176, 19.068], [8.456, 0.874, 21.258], [1.457, 6.112, 21.256], [4.95, 0.103, 16.698], [4.951, 2.235, 22.74], [10.079, 9.722, 17.519], [4.963, 7.486, 22.733], [8.457, 4.683, 22.791], [10.206, 5.0, 20.97], [4.967, 6.636, 19.094], [6.713, 8.783, 22.362], [10.203, 3.529, 22.362], [1.459, 9.926, 22.777], [1.099, 4.192, 15.598], [5.481, 1.365, 15.051], [6.691, 6.379, 17.097], [0.145, 1.991, 16.927], [4.839, 9.455, 15.115], [6.56, 3.9, 17.013], [4.969, 0.1, 13.584], [0.184, 9.81, 12.683], [8.36, 3.643, 18.808], [10.096, 8.282, 14.564], [8.216, 10.295, 17.586], [7.598, 1.822, 14.983]]}, "structure_after_r2SCAN": {"cell_angstrom": [10.5, 10.5, 28.0], "elements": "Si O Si O O O O O O Si O O O O Si Si O Si O Si O O O O Si O Si Si O O Si O O Si Si Si O O O Si O Si O O O Si Si Si Si O O O O O O O O O O O Si Si O O Si O O Si O O O O O O O Hf Hf O O Hf O O O Hf O O Hf O Hf O O Hf O Hf O O Hf Hf O O Hf O O Hf O O O O Hf Hf Hf O O O O O Hf O Hf O O O O O O O O Hf Hf O O O Hf Hf Hf O O O O O O Hf Hf O O O O O O O Ta O O Y Ta Y", "tags": "000101000011010100011110011110011111011001010010000110010001110111100011112121111121212121212111112212112121222211122122222112111221221212221222111111111111", "positions_angstrom": [[9.522, 5.212, 6.428], [1.116, 10.161, 7.638], [8.882, 2.516, 6.421], [2.547, 9.613, 11.797], [2.77, 6.05, 5.596], [8.334, 2.855, 12.487], [8.828, 3.955, 5.644], [6.67, 3.954, 8.994], [2.35, 8.626, 5.713], [1.227, 9.735, 6.049], [8.868, 6.237, 18.757], [8.897, 5.38, 12.437], [7.623, 1.512, 6.154], [4.723, 8.145, 10.194], [9.323, 7.994, 6.368], [3.378, 4.403, 9.162], [2.025, 3.406, 5.333], [4.542, 7.228, 8.879], [2.175, 1.933, 7.384], [3.194, 0.404, 11.007], [8.415, 1.096, 10.538], [0.728, 1.813, 9.524], [2.226, 1.692, 11.568], [5.944, 7.46, 8.06], [6.15, 8.318, 6.68], [5.616, 8.877, 12.571], [10.833, 2.926, 15.318], [10.123, 7.995, 9.508], [2.897, 0.338, 9.425], [8.635, 5.38, 7.796], [1.447, 2.0, 5.926], [7.051, 9.346, 10.35], [6.24, 2.443, 10.932], [8.433, 6.847, 11.824], [9.275, 3.995, 11.744], [1.32, 2.787, 10.706], [1.71, 0.561, 5.206], [4.245, 3.074, 9.429], [6.858, 6.917, 11.369], [3.375, 7.465, 6.164], [9.518, 6.581, 5.585], [7.462, 1.73, 11.65], [7.717, 8.217, 6.26], [4.216, 5.744, 9.496], [3.365, 7.484, 7.789], [2.111, 4.739, 6.309], [1.238, 8.571, 11.857], [8.258, 4.146, 8.771], [6.875, 0.624, 7.32], [3.033, 4.495, 7.605], [9.944, 7.774, 7.874], [7.065, 0.744, 12.842], [0.276, 3.407, 11.766], [5.924, 9.937, 6.772], [8.842, 2.826, 8.019], [9.685, 9.505, 9.85], [4.935, 7.755, 5.709], [0.576, 4.932, 6.808], [10.242, 9.147, 5.679], [1.062, 8.008, 10.31], [8.263, 10.199, 9.747], [5.786, 2.691, 9.406], [5.98, 1.523, 8.312], [9.207, 6.984, 10.373], [6.05, 8.324, 11.147], [8.946, 4.158, 10.195], [10.04, 6.896, 16.433], [1.67, 0.915, 8.536], [10.326, 1.927, 6.049], [8.086, 10.448, 8.165], [2.076, 4.082, 10.085], [1.227, 7.502, 13.028], [4.684, 0.522, 11.48], [5.43, 3.716, 18.741], [1.895, 4.574, 22.458], [2.174, 4.866, 16.949], [8.9, 6.019, 20.928], [3.471, 0.801, 13.753], [3.696, 6.287, 16.78], [10.562, 7.695, 18.243], [0.256, 1.886, 14.083], [8.827, 10.224, 15.396], [7.143, 2.183, 20.452], [10.729, 2.727, 18.444], [1.888, 2.13, 22.396], [10.714, 4.519, 17.445], [3.643, 3.426, 22.035], [1.504, 9.848, 15.16], [7.145, 3.433, 22.039], [3.95, 9.232, 17.402], [5.398, 9.825, 22.455], [3.731, 2.364, 18.31], [10.642, 7.426, 20.437], [1.554, 0.476, 13.54], [7.35, 1.174, 16.853], [1.828, 6.28, 18.652], [7.095, 2.504, 18.357], [2.03, 10.269, 17.117], [7.148, 10.153, 20.642], [8.9, 9.831, 22.453], [3.484, 7.557, 18.332], [3.648, 4.897, 20.643], [1.828, 8.723, 18.462], [7.24, 7.502, 18.346], [10.644, 10.152, 20.631], [3.575, 1.112, 16.735], [3.642, 2.176, 20.447], [8.825, 8.74, 18.695], [5.398, 0.768, 20.933], [10.648, 8.68, 22.021], [1.895, 0.764, 20.92], [10.636, 2.18, 20.441], [3.894, 3.757, 16.748], [8.75, 7.865, 12.994], [6.872, 9.223, 17.321], [8.896, 2.138, 22.404], [5.398, 6.016, 20.932], [2.116, 3.582, 18.561], [3.649, 8.678, 22.025], [7.158, 7.431, 20.446], [3.651, 7.424, 20.442], [3.65, 10.149, 20.634], [5.392, 4.577, 22.463], [1.884, 1.057, 18.774], [8.976, 1.022, 18.742], [1.897, 7.383, 22.39], [9.308, 3.561, 15.409], [8.823, 4.991, 16.925], [5.422, 5.017, 17.2], [8.907, 7.387, 22.403], [7.147, 4.904, 20.649], [5.432, 1.08, 18.709], [8.896, 0.772, 20.926], [1.897, 6.011, 20.924], [5.365, 0.046, 16.526], [5.39, 2.134, 22.409], [10.499, 9.583, 17.235], [5.403, 7.384, 22.401], [8.897, 4.581, 22.46], [10.646, 4.898, 20.639], [5.396, 6.522, 18.763], [7.153, 8.681, 22.031], [10.643, 3.427, 22.031], [1.898, 9.825, 22.446], [1.509, 4.014, 15.25], [5.838, 1.278, 14.898], [7.116, 6.289, 16.776], [0.495, 1.892, 16.629], [5.023, 9.415, 14.966], [6.979, 3.798, 16.684], [5.18, 0.057, 13.448], [0.261, 9.76, 12.552], [8.796, 3.566, 18.484], [10.222, 8.31, 14.45], [8.657, 10.187, 17.312], [7.987, 1.706, 14.716]]}, "run_times": ["melt and quench of 2 cells with the learned potential PET-MAD, 64 runs (156 atoms): 2,221 to 5,518 s each on 4 vCPUs (AMD EPYC, Intel Xeon).", "r²SCAN relaxation, 127 runs (156 atoms): 96 to 543 s each on 16 vCPUs (AMD EPYC, Intel Xeon).", "HSE06 single point, 4 runs (156 atoms): 345 to 803 s each on 16 vCPUs (AMD EPYC, Intel Xeon)."]}